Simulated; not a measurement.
{"formula": "MgCd3(CO3)4", "space_group": "R-3", "property": "band gap", "method": {"name": "HSE06, without phonons or spin–orbit coupling, but for the values that name the coupling", "program": "dft", "known_error": "In our tests on crystals other than halides to which it gave 4 to 6 eV, HSE06 missed 14 measured band gaps by 0.4 eV on average, nearly always too narrow, and 28 edges of absorption by as much, either way."}, "notes": ["Whether the gap is direct is left open, since the calculated cell is nearly 2 copies of a smaller one, whose bands it folds together."], "values": {"band_gap_eV": 5.02, "gap_type": null, "least_direct_gap_eV": null, "band_gap_with_spin_orbit_eV": 5.02}, "structure": {"cell": {"a": 4.859, "c": 31.943}, "sites": [["Mg", "3a", 0, 0, 0], ["Cd", "3b", 0, 0, 0.5], ["Cd", "6c", 0, 0, 0.2545], ["C", "6c", 0, 0, 0.1233], ["C", "6c", 0, 0, 0.3709], ["O", "18f", 0.0045, 0.2666, 0.8767], ["O", "18f", 0.0331, 0.7534, 0.6289]], "relaxed_in": "r²SCAN", "starting_structure": "a calculated one from the Materials Project"}, "ground_state": {"method": "r²SCAN", "program": "dft", "energy_above_hull_meV_per_atom": 2, "band_gap_eV": 3.75, "magnetic_order": "none"}, "notes_on_the_results": {"notes": ["Spin–orbit coupling doesn't change the gap in r²SCAN on this structure, and so is taken not to change HSE06's."]}, "run_times": {"this_property": ["HSE06 single point with band energies (20 atoms, 32 k-points, bands at 1 k-point): 11 s on 16 vCPUs (AMD EPYC).", "r²SCAN+SOC single point with band energies (20 atoms, 49 k-points, with a search for the band edges over many further k-points): 11 s on 16 vCPUs (AMD EPYC).", "Together these used 5.9 vCPU-minutes.", "Of these, the runs added for a study of the band edges with spin–orbit coupling (methods run: r²SCAN+SOC) used 2.9 vCPU-minutes.", "A calculation may also rest on runs that weren't added for it."]}}